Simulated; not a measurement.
{"formula": "Ba3Ru2IrO9", "space_group": "R-3m", "property": "surface energy and work function", "of": {"face": "(1 0 -1 1)", "termination": "half a plane of BaO, with Ba at 1.06 Å beneath it as cut"}, "method": {"name": "r²SCAN on a slab", "program": "dft", "known_error": "In our r²SCAN tests on four faces of Fe and Ni, work functions were 0.25 to 1.0 eV too low, and Fe's mean surface energy matched measurement; other magnets' are untested."}, "notes": ["The slab was started in the crystal's magnetic order, and no other was tried at the face.", "The surface stress is rough: in our test on one face of a metal, it went from 0.8 to 1.9 N/m with the mesh and the thickness.", "The moments are sizes, for each element's outermost atoms, however deep those lie. Each is within a sphere whose radius is about 0.4 of its atom's shortest bond, so a change in that bond at the face changes the value by that alone.", "The cut leaves half of one plane on each side, and a face that ends in a whole plane can have very different values.", "The cut breaks 27.9 Ba–O (2.88 to 3.00 Å) and 2.3 Ru–O (1.99 Å) bonds per nm², for the two new faces together.", "The slab is bare and stoichiometric. A learned potential (PET-OMat) chose its cut and starting positions, from which r²SCAN relaxed it, with its middle held. A reconstruction may have been missed, and no other thickness was tried.", "The values leave out spin–orbit coupling.", "The remaining notes are on the crystal's structure and ground state.", "Without a U, r²SCAN can turn an insulating oxide or halide with moments into a metal.", "The magnetic orders were compared without spin–orbit coupling, which is strong on Ru, and can change which is lowest.", "r²SCAN can give a metal moments that are too large, or that the real one lacks, and can choose the wrong order."], "caution": "The crystal's structure or ground state is in some doubt; see the notes after the results.", "structure": {"cell": {"a": 5.766, "c": 21.775}, "sites": [["Ba", "3a", 0, 0, 0], ["Ba", "6c", 0, 0, 0.2185], ["Ru", "6c", 0, 0, 0.383], ["Ir", "3b", 0, 0, 0.5], ["O", "9e", 0.5, 0, 0], ["O", "18h", 0.1564, 0.8436, 0.5593]], "relaxed_in": "r²SCAN", "starting_structure": "a calculated one, made by putting other elements into a structure from the Materials Project or the Crystallography Open Database and relaxing it with the learned potential PET-OMat", "slab": {"atoms": 90, "thickness_A": 14.6, "surface_cell": {"a": 5.77, "b": 14.89, "gamma": 90.0}}}, "values": {"surface_energy_J_per_m2": 0.85, "work_function_eV": 2.9, "tensile_surface_stress_averaged_over_directions_N_per_m": 0.5, "outer_atoms_move_out_from_slab_middle_A": {"Ba": -0.3, "O": -0.21}, "moment_within_spheres_of_topmost_atoms_μB": {"Ru": 1.02}, "their_moment_within_spheres_in_the_crystal_μB": {"Ru": 1.08}}, "ground_state": {"method": "r²SCAN", "program": "dft", "energy_above_hull_meV_per_atom": 0, "magnetic_order": "antiferromagnetic"}, "notes_on_the_results": {"notes": ["Another cut of this face gives 0.84 J/m², as the mean of its two sides.", "The remaining notes are on the crystal's structure and ground state.", "The Ru ions lie on a symmetry axis and, by a rough count from the net moment, may have their d level partly filled, and no run started from a Jahn–Teller distortion that alternates from ion to ion. So r²SCAN could have missed a gap that needs such a distortion, or an order of the orbitals or charges."]}, "run_times": {"this_property": ["The learned potential PET-OMat, first guess at the structure, which DFT may not use (30 atoms): 19 s on 4 vCPUs (AMD EPYC).", "The learned potential PET-OMat, screening and relaxations of candidate slabs, 4 runs: from 2.0 min (at most 96 atoms, 1 face) to 11 min (at most 157 atoms, 6 faces) on 16 vCPUs (AMD EPYC), summing to 20 min.", "r²SCAN relaxation in a fixed cell, 4 runs (spin-polarised, cell with vacuum): from 49 s (30 atoms, 49 k-points, 7 steps) to 7.3 min (90 atoms, 21 k-points, 8 steps) on 16 vCPUs (AMD EPYC), summing to 20 min.", "r²SCAN single point, 2 runs (spin-polarised): 10 s (30 atoms, 560 k-points) and 13 s (90 atoms, 40 k-points, cell with vacuum) on one H100 GPU.", "r²SCAN single point, 5 runs (spin-polarised): from 55 s (30 atoms, 100 k-points, cell with vacuum) to 11 min (90 atoms, 40 k-points, cell with vacuum) on 16 vCPUs (AMD EPYC), summing to 25 min.", "Together these used 18 vCPU-hours and 22 s of an H100.", "These runs were for 4 cuts of its faces together."]}}